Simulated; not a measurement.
{"formula": "LiNb3O8", "space_group": "Cmcm", "property": "point defect", "of": {"defect": "interstitial H"}, "method": {"name": "DD-RSH-CAM supercell at one k-point, with the atoms held where r²SCAN left them after a search in PBEsol, and corrected for its size", "program": "VASP 6.6.1, with our DFT code for the band gap and the permittivities, and pydefect 0.10.1 for the correction"}, "notes": ["Charges from +1 to −1 were calculated, in a supercell of 72 atoms whose images lie 9.6 Å apart. There, at one mean-value k-point, away from Γ, VASP relaxed eleven defect structures with PBEsol, and then, with r²SCAN, the best at each charge that the defect held. A relaxation stops, often at its first step in the second functional, once it is predicted to gain under 4 meV more in the first or 8 meV in the second, and that gain is counted. One that runs out of steps may have up to 50 meV left. The size correction (after Kumagai and Oba) uses a static permittivity of 7 to 22 by axis.", "VASP then ran DD-RSH-CAM on four of the defect's structures and on the perfect cell, with the atoms held. Those are the states that were stable in r²SCAN or might become so, and the hybrid hasn't tested any other charge. The valence-band top is the perfect cell's highest level, moved by r²SCAN's step from its k-point to the true top, and the gap of 5.8 eV is DD-RSH-CAM's by our DFT code. DD-RSH-CAM's share of exact exchange falls from 100% at short range to 26% at long range, which is the inverse of the crystal's electronic permittivity, and is half way between at 0.4 Å. Where a band edge is made of d levels whose shell isn't full, DD-RSH-CAM's gap can be far too wide: by 1 to 3 eV in the monoxides from MnO to NiO (Liu et al., 2020, J. Phys.: Condens. Matter 32, 015502). In our tests it is 0.7 eV too wide in TiO₂, whose shell is empty, and in LiCoO₂, whose cobalt has no moment, it is 6.5 eV where HSE06 gives 4.2.", "Only its likeliest places were calculated, so a lower one may have been missed. Only the nearest neighbours are listed, so longer bonds may be left out.", "The remaining notes are on the crystal's structure and ground state.", "In a wide-gap oxide of Ti, V, Nb, Ta, Mo or W, the gap in r²SCAN is typically 0 to 15% below the measured edge of absorption, by our tests."], "caution": "Some of these results are doubtful; see the notes after them.", "structure": {"cell": {"a": 3.804, "b": 20.675, "c": 8.832}, "sites": [["Li", "4c", 0, 0.0139, 0.25], ["Nb", "4c", 0, 0.2596, 0.25], ["Nb", "8f", 0, 0.1274, 0.5562], ["O", "4c", 0, 0.788, 0.25], ["O", "4c", 0, 0.9208, 0.25], ["O", "8f", 0, 0.0645, 0.0746], ["O", "8f", 0, 0.2039, 0.0919], ["O", "8f", 0, 0.3469, 0.0909]], "relaxed_in": "r²SCAN", "starting_structure": "a guess, made by putting other elements into another crystal's structure, and relaxing or resizing it with learned potentials"}, "values": {"host_band_gap_eV": 5.76, "stable_charges": [1, 0], "further_charges_may_be_stable": true, "transition_levels": [{"charges": "+1/0", "above_valence_band_eV": 5.0, "below_conduction_band_eV": 0.75}]}, "ground_state": {"method": "r²SCAN", "program": "our DFT code", "energy_above_hull_meV_per_atom": 36, "magnetic_order": "none"}, "notes_on_the_results": {"notes": ["As the Fermi level rises through the gap, the defect's charge goes from +1 to 0. (+1/0) lies 5.00 eV above the valence-band top and 0.75 eV below the conduction-band bottom. No negative state was found to be stable in the gap (but no starting structure put a second electron into the first one's distortion).", "Counting from the valence-band top, the study from r²SCAN's energies, in HSE06's gap of 4.1 eV, has (+1/0) at 3.88 eV. That puts (+1/0) 0.27 eV below HSE06's conduction-band bottom. That study's energy at a charge of 0 isn't plain r²SCAN's, whose self-interaction tends to spread a carrier. The trapped electron's energy is taken from its orbital, as calculated in the same structure without that carrier. Not all of that study's levels are settled.", "At a charge of +1, it has 2 O at 1.10 to 1.32 Å. At a charge of 0, with one unpaired electron and 50% of the atoms' spin on one Nb, it has 1 O at 1.08 Å.", "At a charge of 0, DD-RSH-CAM leaves a force of 0.9 eV/Å, net of any in the perfect cell, on an atom, so that state might gain up to some tenths of an eV by relaxing.", "The remaining notes are on the crystal's structure and ground state.", "The crystal lies 36 meV per atom above another structure of this formula, a measured one (COD 9015591) in space group P2_1/c."], "on_the_method": {"known_error": "This sort of defect wasn't checked systematically, but donors' levels deeper than 0.1 eV were 0.4 eV from measured ones on average, and anion vacancies' 0.2 eV."}}, "run_times": {"this_property": ["Our DFT code, r²SCAN DFPT permittivity and Born charges with their ground state (24 atoms, 36 k-points, further k-points of its own for the field's response): 23 s on 16 vCPUs (AMD EPYC).", "Our DFT code, RPA@r²SCAN dielectric matrix at one q-point with its ground state (24 atoms, 3 k-points, 1,449 empty bands, 150 eV screening cutoff): 52 s on 16 vCPUs (AMD EPYC).", "Our DFT code, DD-RSH-CAM single point (24 atoms, 36 k-points): 2.4 min on 16 vCPUs (Intel Xeon).", "Our DFT code, DD-RSH-CAM's screened stand-in single point with band energies (24 atoms, 36 k-points, bands at 1 k-point): 1.9 min on 16 vCPUs (AMD EPYC).", "Our DFT code, r²SCAN single point (24 atoms, 36 k-points): 11 s on 4 vCPUs (AMD EPYC).", "Our DFT code, HSE06 single point with band energies (24 atoms, 36 k-points, bands at 1 k-point): 84 s on 16 vCPUs (AMD EPYC).", "Our DFT code, r²SCAN single point with band energies (24 atoms, 80 k-points, bands at 4 k-points): 22 s on 4 vCPUs (AMD EPYC).", "Our DFT code, r²SCAN DFPT Γ-point phonons, permittivity and Born charges with their ground state (24 atoms, 36 k-points, further k-points of its own for the field's response): 49 s on 16 vCPUs (AMD EPYC).", "pydefect, finite-size charge corrections, 17 runs: 2 to 4 s each on 4 vCPUs, summing to 41 s.", "Its runs, timed or not, include those on the perfect crystal, and the semilocal search for the defect's structures."]}}